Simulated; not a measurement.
{"formula": "TlI", "space_group": "Pm-3m", "property": "the optical frequencies, with the atoms that move in each", "method": {"name": "lattice dynamics at Γ, starting from the crystal as relaxed in PBE", "program": "our DFT code", "run_in": "PBE", "as_run": ["Our DFT code calculated the vibrations at Γ by perturbation theory in PBE, for the relaxed crystal."], "by_quantity": ["highest phonon at Γ without LO–TO splitting: PBE; too near zero to be told from an imaginary frequency"], "in_general": "The harmonic frequencies at the zone centre of the primitive cell are calculated in the ground state's own method and magnetic order, for a metal or an insulator. They leave out the longitudinal shift, anharmonicity and the rest of the zone, so they can't show that a crystal is stable. Against 15 or more crystals' measurements, r²SCAN's and HSE06's highest frequency was typically 2 or 3% off, more if soft. Our DFT code gives the force constants, or VASP the forces on displaced atoms, from which our own scripts take them. The scripts impose the crystal's symmetry and the acoustic sum rule, and find the modes."}, "notes": ["Our DFT code calculated the vibrations at Γ by perturbation theory in PBE, for the relaxed crystal."], "caution": "Some of these results are doubtful; see the notes after them.", "values": {"lowest_optical_vibration_at_Γ_in_cm⁻¹": 12, "highest_vibration_at_Γ_without_the_longitudinal_shift_in_cm⁻¹": 12}, "structure": {"cell": {"a": 4.285}, "sites": [["Tl", "1a", 0, 0, 0], ["I", "1b", 0.5, 0.5, 0.5]], "relaxed_in": "PBE", "starting_structure": "a calculated one from the Materials Project"}, "notes_on_the_results": {"notes": ["Optical vibrations at Γ in cm⁻¹: 12 (×3). Its kinetic energy is 62% I and 38% Tl. In a polar crystal these are the transverse frequencies.", "The lowest frequency is too near zero to tell whether the crystal would distort, since for such a vibration a real one under 20 cm⁻¹ can't be told from an imaginary one.", "Each element's frequency in cm⁻¹, if one of its atoms moved in every primitive cell, all in step, with the other atoms held, as a root mean square over sites and directions: Tl 8 and I 10. The root mean square of all the frequencies at Γ, with the three acoustic ones as zero, is 9 cm⁻¹."], "on_the_method": {"caveats": ["The lowest frequency is too near zero to tell whether the crystal would distort, since for such a vibration a real one under 20 cm⁻¹ can't be told from an imaginary one."]}}, "run_times": {"this_calculation": ["Our DFT code, PBE DFPT Γ-point phonons with their ground state (2 atoms, 256 k-points): 3 s on 4 vCPUs (AMD EPYC)."]}}